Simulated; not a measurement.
{"formula": "LaSc2Co", "space_group": "P4/mmm", "property": "magnetocrystalline anisotropy and orbital moments", "method": {"name": "r²SCAN with spin–orbit coupling, in the projected form, by second variation, summed by tetrahedra", "program": "dft", "known_error": "On 20 ferromagnetic metals in our tests, given their measured structures and orders, it had the measured easy direction for 16 and the anisotropy constant within a factor of two for 10, but another order can reverse its sign. r²SCAN has no unique form for spins that can tilt. On 60 random magnets with small cells, in the DFT code but with smearing, older PAW data and coarser k-meshes, the spin–orbit part in its multicollinear form, which we trust less, differed from the projected form's by a median of 21%, and had the other sign for 6. In the projected form, second variation came within 10% of self-consistent runs for 56 of the 58 of those that had both."}, "notes": ["The anisotropy is for 0 K, and includes the dipolar energy. We haven't tested the orbital moments against measurements.", "The remaining notes are on the crystal's structure and ground state.", "r²SCAN can give a metal moments that are too large, or that the real one lacks, and can choose the wrong order."], "values": {"anisotropy_constant_MJ_per_m3": -0.098, "anisotropy_energy_meV_per_magnetic_atom": -0.057, "easy_plane_at_right_angles_to": "c", "direction_is_clear_of_the_k_point_error": true, "orbital_moments_μB": {"spins along c": {"La": 0.004, "Sc": -0.007, "Co": 0.047}, "spins along a": {"La": -0.003, "Sc": -0.005, "Co": 0.05}}}, "structure": {"cell": {"a": 3.246, "c": 8.752}, "sites": [["La", "1a", 0, 0, 0], ["Sc", "2h", 0.5, 0.5, 0.3296], ["Co", "1b", 0, 0, 0.5]], "relaxed_in": "r²SCAN", "starting_structure": "a calculated one from the Alexandria database"}, "ground_state": {"method": "r²SCAN", "program": "dft", "energy_above_hull_meV_per_atom": null, "magnetic_order": "ferrimagnetic"}, "notes_on_the_results": {"notes": ["Spin–orbit coupling is added to the collinear state by second variation. In r²SCAN the spin moments within atomic spheres are La −0.11, Sc −0.21, Co 1.40 μB.", "The spins lie in the plane at right angles to c. Along c they cost 0.057 meV per magnetic atom more, so K = −0.098 MJ/m³, to within about 0.048 from the k-points and how they are summed.", "In meV per magnetic atom, the energy along a less that along c is made of −0.047 from spin–orbit coupling in second variation with smearing, +0.000 from removing the smearing and −0.010 from the dipolar fields between the atoms (without a sample's shape). Half the change in each element's spin–orbit energy is La −0.013, Sc +0.005, Co −0.038. That splits what two elements cause together equally between them, and would add up to the first part if second order were exact.", "Orbital moments are means over a site's atoms, projected on orthogonalised (Löwdin) atomic orbitals, in second variation, and positive where parallel to the atom's spin.", "The dipolar part is summed over the spin density of the run without spin–orbit coupling. It leaves out each atom's field on itself, taking an atom to be all the points that lie nearest to it. With touching spheres as the atoms, it would be −0.011 meV per magnetic atom, in place of −0.010.", "In its projected form, r²SCAN sees the spin density only along the direction that is being tested, so a tilt of the spins away from that direction has no exchange field.", "The finest k-mesh has 3,456 points. The directions' energies are summed on it by tetrahedra, which have no smearing but converge more slowly with the k-mesh. The density, the spin and orbital moments and the elements' shares have a Gaussian smearing of 0.1 eV. The PAW data and the cutoff, of 561 eV, are the defaults of the DFT code.", "The remaining notes are on the crystal's structure and ground state.", "The energy above the hull isn't given."]}, "run_times": {"this_property": ["r²SCAN single point (4 atoms, 432 k-points, spin-polarised): 17 s on 4 vCPUs (Intel Xeon).", "NumPy and SciPy, dipolar sum over the spin density: 2 s on 4 vCPUs (Intel Xeon).", "r²SCAN single point with force-theorem magnetic anisotropy, continued from the converged state (4 atoms, 432 k-points, 3,456-point k-mesh for the non-self-consistent bands, spin-polarised): 83 s on 4 vCPUs (Intel Xeon).", "Together these used 6.8 vCPU-minutes."]}}